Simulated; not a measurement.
{"formula": "Ca3SiO", "space_group": "Pnma", "property": "core-level shift in X-ray photoemission", "of": {"line": "O 1s", "reference": "IrO₂, in space group 136"}, "method": {"name": "r²SCAN without spin–orbit coupling, with a core electron taken out of one atom in a supercell of 40 atoms, and the valence electrons relaxed (ΔSCF). Our own script subtracts the reference crystal's result", "program": "VASP 6.6.1, with our DFT code and pydefect 0.10.1 for a charged supercell's images", "known_error": "In our tests on 16 lines of oxides with a gap, 11 shifts were 0.4 to 1.5 eV above the measured ones, by 1.1 on average, and the others, which were Ti's and those of the narrow-gap Bi₂O₂Se, were up to 0.8 below them."}, "notes": ["The hole leaves the supercell charged. The screening part includes a correction of +0.16 eV for its periodic images, with the electrons' permittivity of 13.8 that our DFT code gives in r²SCAN.", "Counted from the valence band's top, as the known error's measurements of such crystals are too, a shift tells as much of that top as of the atom's charge. Counted from the Fermi level, as most spectra are, the line would lie higher by up to that top's real distance from the conduction band. The top is r²SCAN's, whose error differs between kinds of state, so a small shift between two crystals with unlike tops may be the functional's.", "A positive shift is a higher binding energy than the reference's. The initial-state part is from the level's depth in the ground state, and the screening part is positive where the hole is screened less well than in the reference. Satellites, vibrations and surfaces are left out.", "The level's depth is from the crystal's own cell, and the screening part from two runs of the supercell with the same settings, with the hole and without. There the hole's atom is a species of its own, and the others may have softer PAW files.", "The reference was calculated at its measured structure."], "caution": "The crystal's structure or ground state is in some doubt; see the notes after the results.", "values": {"binding_energy_from_the_valence_band_top_eV": 530.49, "binding_energy_shift_eV": 0.49, "initial_state_part_eV": -0.58, "screening_part_eV": 1.07, "counted_from": "the valence band's top", "reference_counted_from": "the Fermi level"}, "structure": {"cell": {"a": 6.638, "b": 9.396, "c": 6.656}, "sites": [["Ca", "4c", -0.0016, 0.25, 0.035], ["Ca", "8d", 0.2366, 0.5177, 0.2634], ["Si", "4c", 0.0055, 0.25, 0.5009], ["O", "4a", 0, 0, 0]], "relaxed_in": "r²SCAN", "starting_structure": "a measured one from the Crystallography Open Database"}, "ground_state": {"method": "r²SCAN", "program": "our DFT code", "energy_above_hull_meV_per_atom": 0, "magnetic_order": "none"}, "notes_on_the_results": {"notes": ["The remaining notes are on the crystal's structure and ground state.", "In r²SCAN, a gap as narrow as this crystal's is often half the real one, or less."]}, "run_times": {"this_property": ["Our DFT code, r²SCAN DFPT permittivity and Born charges with their ground state (20 atoms, 90 k-points, 1,056-point k-mesh for the density and further k-points of its own for the field's response): 7.4 min on 16 vCPUs (AMD EPYC).", "pydefect, image-charge correction: 1 s on 4 vCPUs (Intel Xeon).", "Its runs, timed or not, include those on its reference."]}}